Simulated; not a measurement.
{"formula": "CrB2", "space_group": "P6/mmm", "property": "the elastic constants, and the bulk, shear and Young's moduli", "method": {"name": "small strains, starting from the crystal as relaxed in optB88-vdW", "program": "VASP 6.6.1", "run_in": "optB88-vdW", "as_run": ["VASP strained the relaxed crystal, in optB88-vdW."], "in_general": "The cell is strained slightly along each independent direction, its atoms are relaxed, and the elastic constants are read from the stresses, in the ground state's own method and magnetic order. The moduli are Hill's means for a dense polycrystal at 0 K. They say how a perfect crystal gives at first, and nothing of when it yields or breaks. Our DFT code, VASP or ABINIT gives the forces and stresses, and our own scripts fit the constants to them. Outside our DFT code they also relax the atoms, and they correct VASP's stress for its cutoff."}, "notes": ["VASP strained the relaxed crystal, in optB88-vdW."], "values": {"bulk_modulus_in_GPa": 250, "shear_modulus_in_GPa": 182, "Young's_modulus_in_GPa": 440}, "structure": {"cell": {"a": 2.953, "c": 3.072}, "sites": [["Cr", "1a", 0, 0, 0], ["B", "2d", "1/3", "2/3", 0.5]], "relaxed_in": "optB88-vdW", "starting_structure": "a measured one from the Crystallography Open Database"}, "notes_on_the_results": {"notes": ["Elastic constants in GPa (atoms relaxed under strains of about 2%, x along a and y in the plane of a and b, averaged over magnetic domains): C₁₁ = 598, C₁₂ = 132, C₁₃ = 97.8, C₃₃ = 429, C₄₄ = 137.", "A polycrystal, by Hill's mean: bulk modulus 250 GPa, shear modulus 182 GPa, Young's modulus 440 GPa, Poisson's ratio 0.21."]}, "run_times": {"this_calculation": ["The learned potential PET-OMat, finite-difference Hessian to precondition DFT's relaxation, 7 runs (12 atoms): 10 to 11 s each on 4 vCPUs (AMD EPYC), summing to 71 s.", "VASP, optB88-vdW relaxation in a fixed cell for the elastic constants, 7 runs (12 atoms, 2,090 k-points, spin-polarised): from 12 min (2 steps) to 54 min (4 steps) on 16 vCPUs, summing to 4.2 h.", "Together these used 67 vCPU-hours."]}}